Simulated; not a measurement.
{"formula": "Sr3CoRuO6", "space_group": "C2/c", "property": "magnetic ground state among collinear orders", "method": {"name": "r²SCAN+U (U = 2.3 eV on Co)", "program": "dft", "known_error": "On oxides and halides with a U in our tests, it told rightly whether a magnet has a net moment or is an antiferromagnet in 158 of 184, missed measured ordered moments by 0.3 μB on average, and gave an order to 10 of 11 that really have none."}, "notes": ["The moments are spins alone, and a site's is that within a sphere whose radius is about 0.4 of its atom's shortest bond. That holds only a third to three quarters of a 4d or 5d ion's spin.", "A label such as O2 counts that element's sites, in the structure's order.", "With a U, an order of the d orbitals can distort a crystal far more than it really does."], "caution": "Some of these results are doubtful; see the notes after them.", "structure": {"cell": {"a": 9.116, "b": 9.638, "c": 6.794, "beta": 92.68}, "sites": [["Sr", "4e", 0, 0.1148, 0.25], ["Sr", "8f", 0.1832, 0.4323, 0.3897], ["Co", "4e", 0, 0.7637, 0.25], ["Ru", "4c", 0.25, 0.25, 0], ["O", "8f", 0.0695, 0.3484, 0.0544], ["O", "8f", 0.1224, 0.0868, 0.9082], ["O", "8f", 0.2145, 0.3141, 0.7142]], "relaxed_in": "r²SCAN+U (U = 2.3 eV on Co)", "starting_structure": "a calculated one from the Materials Project"}, "values": {"magnetic_order": "antiferromagnetic", "kind_of_order_is_decided_in_this_method": true, "net_moment_μB_per_formula_unit": 0.0, "site_moments_μB": {"Co": [2.6, -2.6], "Ru": [1.1, -1.1], "O2": [0.08, -0.08], "O3": [0.07, -0.07], "O1": [0.17, -0.17]}, "list_of_orders": [{"order": "the ground state's order (spins opposed in none of the Co–Ru pairs at 2.78 Å, half at 5.51 Å and none of the Ru–Ru pairs at 5.56 Å)", "energy_meV_per_magnetic_atom": -2.0}, {"order": "spins opposed in none of the Co–Ru pairs at 2.78 Å, all at 5.51 Å and none of the Ru–Ru pairs at 5.56 Å", "energy_meV_per_magnetic_atom": -0.3}, {"order": "parallel spins", "energy_meV_per_magnetic_atom": 0}, {"order": "Co opposed to Ru (spins opposed in all of the Co–Ru pairs at 2.78 Å, all at 5.51 Å and none of the Ru–Ru pairs at 5.56 Å)", "energy_meV_per_magnetic_atom": 14.5}]}, "ground_state": {"method": "r²SCAN+U", "program": "dft", "energy_above_hull_meV_per_atom": 0}, "notes_on_the_results": {"notes": ["By their coarse meshes of k-points, the list's energies can be several meV off.", "The crystal's relaxation began in space group R-3c with 22 atoms in the primitive cell, and didn't keep that symmetry.", "The lowest calculated mixture of competing phases rests on the fitted energy of Co, with which that metal's compounds are usually off by 0.1 eV for each of its atoms, and seldom by over 0.3. Alloys and other metal-rich compounds of Co are left out in r²SCAN+U, and one of them might lower the mixture.", "Spins are parallel out to 2.78 Å, and opposed in half of the Co–Ru pairs at 5.51 Å and in none of the Ru–Ru pairs at 5.56 Å. The spins form alternating (1 1 −1) layers, 4.8 Å apart.", "This is the lowest state found from 11 collinear starts. The list's distances and energies, per Co or Ru atom, are from rougher runs with fewer k-points, on the structure relaxed from parallel spins. With the full k-points, and relaxed only where that promised a gain, this state lies 2.0 meV per Co or Ru atom below parallel spins. The list leaves out further states, from +6.7 up.", "The electrons with a U may settle in several states, and this is the lowest that a search found in this cell. The orbitals with a U have less symmetry than the starting structure, and the atoms were free to follow. A run that starts from free atoms' orbitals, with high parallel spins, ends instead in a metal. Before DFT's relaxation, which may have begun from a structure that a learned potential had relaxed, that lies 63 meV per atom above the lowest state that a search of the orbitals finds.", "The crystal has moments on Ru, which has no U, and in our tests on such compounds the gap in r²SCAN+U was typically a third of HSE06's.", "The ground state leaves out spin–orbit coupling, which is strong on Ru, and can change or remove the moments, and with them the order and any gap."]}}